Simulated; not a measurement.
{"formula": "Li14Mn2S9", "space_group": "P-3", "property": "Bader charges", "method": {"name": "r²SCAN, with Bader's analysis of the density", "program": "our DFT code", "known_error": "In our tests on over 100 crystals, our DFT code's and VASP's mean charges of an element differed by 0.01 e in the median, and by about 0.3 e at most, in perchlorates, where our DFT code's match a calculation with all the electrons."}, "notes": ["Sites are numbered by element in the order of the structure's list, and are given only where an element's atoms differ by 0.05 e or more.", "A Bader charge is not an oxidation state: in a salt it's usually smaller, and in an alloy it also counts how the atoms share the space.", "Our own script averages the atoms' charges, and gives any maximum of the density on a bond between two like atoms of a non-metal or metalloid to those atoms.", "The remaining notes are on the crystal's structure and ground state.", "r²SCAN can choose the wrong magnetic order, or give one to a crystal that really has none."], "caution": "The crystal's structure or ground state is in some doubt; see the notes after the results.", "values": {"mean_charges_e": {"Li": 0.88, "Mn": 1.13, "S": -1.63}, "charges_of_unlike_sites_e": {"S1": -1.76, "S2": -1.6, "S3": -1.61}, "mean_basin_volumes_Å3": {"Li": 3.6, "Mn": 13.7, "S": 38.4}}, "structure": {"cell": {"a": 7.04, "c": 9.873}, "sites": [["Li", "2c", 0, 0, 0.2511], ["Li", "6g", 0.0229, 0.3467, 0.0891], ["Li", "6g", 0.0386, 0.6773, 0.4111], ["Mn", "2d", "1/3", "2/3", 0.7441], ["S", "1a", 0, 0, 0], ["S", "2d", "1/3", "2/3", 0.986], ["S", "6g", 0.0258, 0.6883, 0.6616]], "relaxed_in": "r²SCAN", "starting_structure": "a calculated one from the Materials Project"}, "ground_state": {"method": "r²SCAN", "program": "our DFT code", "energy_above_hull_meV_per_atom": 15, "magnetic_order": "antiferromagnetic"}, "notes_on_the_results": {"notes": ["The remaining notes are on the crystal's structure and ground state.", "Without a U, the gap in r²SCAN of a compound with moments on an open d shell can be several times too narrow."]}, "run_times": {"this_property": ["Our DFT code, r²SCAN single point with Bader charges (50 atoms, 72 k-points, spin-polarised): 2.0 min on 16 vCPUs (Intel Xeon)."]}}